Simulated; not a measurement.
{"formula": "NbV4W5", "space_group": "P4/mmm", "property": "Bader charges", "method": {"name": "r²SCAN, with Bader's analysis of the density", "program": "our DFT code", "known_error": "In our tests on over 100 crystals, our DFT code's and VASP's mean charges of an element differed by 0.01 e in the median, and by about 0.3 e at most, in perchlorates, where our DFT code's match a calculation with all the electrons."}, "notes": ["A Bader charge is not an oxidation state: in a salt it's usually smaller, and in an alloy it also counts how the atoms share the space.", "Our own script averages the atoms' charges, and gives any maximum of the density on a bond between two like atoms of a non-metal or metalloid to those atoms.", "Electrons between the atoms, as in an electride, count as an atom's unless the density has a maximum there.", "The values leave out spin–orbit coupling."], "values": {"mean_charges_e": {"Nb": 0.62, "V": 0.74, "W": -0.72}, "mean_basin_volumes_Å3": {"Nb": 13.9, "V": 10.2, "W": 18.8}}, "structure": {"cell": {"a": 3.102, "c": 15.493}, "sites": [["Nb", "1a", 0, 0, 0], ["V", "2g", 0, 0, 0.2052], ["V", "2g", 0, 0, 0.402], ["W", "1d", 0.5, 0.5, 0.5], ["W", "2h", 0.5, 0.5, 0.1083], ["W", "2h", 0.5, 0.5, 0.3043]], "relaxed_in": "r²SCAN", "starting_structure": "a calculated one from the Alexandria database"}, "ground_state": {"method": "r²SCAN", "program": "our DFT code", "energy_above_hull_meV_per_atom": 43, "magnetic_order": "none"}, "run_times": {"this_property": ["Our DFT code, r²SCAN single point with Bader charges (10 atoms, 576 k-points): 31 s on 4 vCPUs (AMD EPYC)."]}}